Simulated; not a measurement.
{"formula": "CaAgAl2", "space_group": "R-3m", "property": "electric field gradients and quadrupole couplings", "method": {"name": "r²SCAN", "program": "dft", "known_error": "In our tests on 74 crystals, 83 quadrupole couplings of various elements lay typically 10% from the measured ones, and within 25% four times in five, though small ones can be far off."}, "notes": ["The gradients are for atoms at rest. Vzz is the tensor's principal value of largest size. A coupling is the size of eQVzz/h, for the isotope's tabulated quadrupole moment Q (Stone, IAEA, INDC(NDS)-0833, 2021). A site's number counts its element's sites in the structure's order."], "caution": "Some of these results are doubtful; see the notes after them.", "structure": {"cell": {"a": 5.587, "c": 26.81}, "sites": [["Ca", "3a", 0, 0, 0], ["Ca", "6c", 0, 0, 0.1435], ["Ag", "3b", 0, 0, 0.5], ["Ag", "6c", 0, 0, 0.3352], ["Al", "18h", 0.1644, 0.8356, 0.2512]], "relaxed_in": "r²SCAN", "starting_structure": "a guess, made by putting other elements into another crystal's structure, and relaxing or resizing it with learned potentials"}, "values": {"sites": {"Ca1": {"Vzz_1e21_V_per_m2": 1.53, "asymmetry": 0.0, "isotope": "43Ca", "quadrupole_coupling_size_MHz": 1.51, "highest_NQR_line_MHz": 0.324}, "Ca2": {"Vzz_1e21_V_per_m2": 0.09, "asymmetry": 0.0, "isotope": "43Ca", "quadrupole_coupling_size_MHz": 0.091, "highest_NQR_line_MHz": 0.019}, "Ag1": {"Vzz_1e21_V_per_m2": -0.42, "asymmetry": 0.0}, "Ag2": {"Vzz_1e21_V_per_m2": -4.7, "asymmetry": 0.0}, "Al": {"Vzz_1e21_V_per_m2": 0.79, "asymmetry": 0.95, "Vzz_axis": "at 65° to its shortest bond (to Ag)", "isotope": "27Al", "quadrupole_coupling_size_MHz": 2.8, "highest_NQR_line_MHz": 0.747}}}, "ground_state": {"method": "r²SCAN", "program": "dft", "energy_above_hull_meV_per_atom": 1, "magnetic_order": "none"}, "notes_on_the_results": {"notes": ["By Löwdin's projections, Al's p orbital along the axis of Vzz holds 0.73 electrons, and the two across it 0.91 each on average. These counts move charge from anions to cations, so they compare only between sites with like neighbours, and to about 0.03 electron. In our tests an imbalance of under 0.2 electron followed the gradient poorly.", "At Ca1, Ca2, Ag1 and Ag2, a coarser mesh of k-points may change the gradient by up to a quarter, or by 0.04 × 10²¹ V/m² where it is small.", "Where the asymmetry is near 1, Vzz's sign and axis say little.", "The remaining notes are on the crystal's structure and ground state.", "Learned potentials relaxed some other structures of this formula and put them higher, and DFT didn't calculate them, so one may still be lower."]}, "run_times": {"this_property": ["r²SCAN single point with electric field gradients (12 atoms, 864 k-points): 9 s on 16 vCPUs (AMD EPYC).", "r²SCAN single point with electric field gradients (12 atoms, 392 k-points): 16 s on 4 vCPUs (AMD EPYC).", "r²SCAN single point (12 atoms, 392 k-points): 22 s on 4 vCPUs (AMD EPYC).", "Together these used 4.9 vCPU-minutes."]}}